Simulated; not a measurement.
{"formula": "Rb2Li2GeO4", "space_group": "P-1", "property": "surface energy and band edges", "of": {"face": "(0 0 1)", "termination": "Rb, with O at 0.51 Å beneath it as cut"}, "method": {"name": "r²SCAN on a slab, with HSE06 for the band edges that are marked so", "program": "dft", "known_error": "In our tests on ten faces, ionisation energies were on average 0.4 eV off in HSE06 and 0.8 in r²SCAN, and up to 1.1 and 1.7 too low (MgO), and seven faces' affinities 0.3 and 0.4 eV off on average, and up to 0.9 and 1.2; the surface energy is untested."}, "notes": ["The cut breaks 25.0 Rb–O (2.80 to 3.29 Å) bonds per nm², for the two new faces together.", "The slab is bare and stoichiometric. A learned potential (PET-OMat) chose its cut and starting positions, from which r²SCAN relaxed it, with its middle held. A reconstruction may have been missed.", "The remaining notes are on the crystal's structure and ground state.", "The gap in r²SCAN is typically 20 to 30% too narrow, by our tests."], "structure": {"cell": {"a": 5.596, "b": 5.727, "c": 8.802, "alpha": 83.55, "beta": 74.19, "gamma": 85.35}, "sites": [["Rb", "2i", 0.0275, 0.1505, 0.2695], ["Rb", "2i", 0.2867, 0.7236, 0.0217], ["Li", "2i", 0.195, 0.5898, 0.4203], ["Li", "2i", 0.4273, 0.1836, 0.4392], ["Ge", "2i", 0.3556, 0.3148, 0.7235], ["O", "2i", 0.1327, 0.3595, 0.6103], ["O", "2i", 0.2285, 0.2015, 0.9179], ["O", "2i", 0.401, 0.8673, 0.3916], ["O", "2i", 0.4874, 0.4284, 0.2779]], "relaxed_in": "r²SCAN", "starting_structure": "a calculated one from the Materials Project", "slab": {"atoms": 54, "thickness_A": 25.3, "surface_cell": {"a": 5.6, "b": 5.73, "gamma": 85.3}}}, "values": {"surface_energy_J_per_m2": 0.47, "ionisation_energy_eV": 3.64, "electron_affinity_eV": -0.63, "ionisation_energy_hse06_eV": 4.45, "electron_affinity_hse06_eV": -0.84, "tensile_surface_stress_averaged_over_directions_N_per_m": 0.8, "outer_atoms_move_out_from_slab_middle_A": {"Rb": -0.04}}, "ground_state": {"method": "r²SCAN", "program": "dft", "energy_above_hull_meV_per_atom": 0, "magnetic_order": "none"}, "notes_on_the_results": {"notes": ["The slab's lowest empty level lies 1.0 eV below the crystal's conduction band. It isn't counted as a state of the face, since it is bound by under 0.7 eV, if at all, and so probably spreads into the vacuum."]}, "run_times": {"this_property": ["The learned potential PET-OMat, first guess at the structure, which DFT may not use (18 atoms): 8 s on 4 vCPUs (AMD EPYC).", "The learned potential PET-OMat, screening and relaxations of candidate slabs, 3 runs (at most 128 atoms): from 74 s (1 face) to 10 min (16 faces) on 16 vCPUs, summing to 13 min.", "r²SCAN relaxation in a fixed cell, 8 runs (cell with vacuum): from 16 s (54 atoms, 6 k-points, 5 steps) to 62 s (54 atoms, 6 k-points, 7 steps) on 16 vCPUs, summing to 4.0 min.", "r²SCAN single point, 11 runs (cell with vacuum): from 12 s to 48 s (both of those: 54 atoms, 12 k-points) on 16 vCPUs, summing to 4.5 min.", "r²SCAN single point, 4 runs: from 19 s (18 atoms, 48 k-points) to 43 s (36 atoms, 6 k-points, cell with vacuum) on 4 vCPUs (Intel Xeon), summing to 1.8 min.", "r²SCAN single point with band energies, 4 runs (54 atoms, cell with vacuum): from 28 s (12 k-points, bands at 29 k-points) to 55 s (16 k-points, bands at 38 k-points) on 16 vCPUs, summing to 3.1 min.", "r²SCAN single point with band energies, 2 runs (18 atoms, bands at 1 k-point): 11 s (24 k-points) and 13 s (32 k-points) on 4 vCPUs (Intel Xeon).", "HSE06 single point with band energies (18 atoms, 24 k-points, bands at 1 k-point): 17 s on 16 vCPUs (Intel Xeon).", "HSE06 single point, 4 runs (36 atoms, cell with vacuum): from 54 s to 2.5 min (both of those: 6 k-points) on 16 vCPUs (Intel Xeon), summing to 5.9 min.", "Together these used 8.4 vCPU-hours.", "These runs were for 4 cuts of its faces together."]}}